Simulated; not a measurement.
{"material": "amorphous SiO₂/largely crystalline HfO₂ with an oxide layer of 50% Ga and 50% V", "family": "dipole layers between amorphous silica and largely crystalline hafnia", "design": {"dopant": "V", "codopant": "Ga", "share": 50}, "added_cations_1e14_per_cm2": {"Ga": 3.63, "V": 3.63}, "method": "Learned potentials made this structure. NEP89 quenched the two films, and PET-MAD relaxed them, and then, with every mass set to 25 u, melted the middle of the stack at 5000 K, held it at 3200 K for 4.5 ps, cooled it to 1400 K in 9 ps and then to 100 K, and relaxed it. r²SCAN at 500 eV (PAW, Γ point, dipole correction) then relaxed it for up to 12 steps, towards 0.12 eV/Å. Atoms tagged 0 stayed where the potentials put them, and those tagged 2 moved as one body. The undoped stacks' and crystalline oxides' values were calculated beforehand in the DFT code, with the same PAW files. A threshold shift is the vacuum step of a blank, which is the same stack with a layer of HfO₂, less this stack's.", "check_against_measurements": "This method missed its check: for six elements, differences between mean shifts were 0.32 V off, where 0.25 was allowed and predicting no change gives 0.44. That supports a large change's direction, and not its size. The other quantities are unchecked. No measured shift was compared for Ga. No measured shift was compared for V.", "limits": "There is no silicon channel, gate metal or fixed charge, and the layer was put at the interface by hand. The potentials have no explicit long-range electrostatics. PET-MAD's energies favour large dipoles more than r²SCAN's do, so it probably exaggerates differences between layers. The slab's free faces can set its gap. The melt's height is fixed by an assumed volume for each oxide, which the added thickness mostly repeats.", "note": "This is one small glass. Its step scatters from glass to glass by 0.6 to 1.2 V, depending on the layer, so only the mean of many is a prediction. A state's shares are as the DFT code divides it among the atoms, and another division would give other shares.", "zero_of_the_shifts": "The blank only adds HfO₂ to HfO₂, which should shift nothing, yet its vacuum step lies 0.26 ± 0.05 V from that of the stack with no layer, for an unknown cause. So the zero of these shifts is unsure by about that much, and those from the blank were mostly more negative than the measured ones. This layer's mean shift is negative from the blank and positive from the stack with no layer, so the calculation doesn't show which way it moves a threshold.", "threshold_shift_of_all_cells_V": {"mean": -0.063, "standard_error": 0.073, "cells": 124, "mean_from_the_stack_with_no_layer": 0.216}, "r2SCAN": {"vacuum_step_hafnia_less_silica_eV": -1.456, "slab_gap_eV": 2.569, "highest_filled_state_shares": {"Si": 0.0, "O": 0.94, "Hf": 0.05, "Ga": 0.0, "V": 0.01}, "lowest_empty_state_shares": {"Si": 0.02, "O": 0.28, "Hf": 0.0, "Ga": 0.0, "V": 0.7}, "threshold_shift_V": 0.038, "largest_force_left_eV_per_angstrom": 0.073, "dopants": {"Ga": {"effective_coordination_number": 4.2, "oxygen_bond_angstrom": 1.873, "share_of_its_oxygens_on_Si": 0.29, "share_of_its_oxygens_on_Hf": 0.64}, "V": {"effective_coordination_number": 4.03, "oxygen_bond_angstrom": 1.728, "share_of_its_oxygens_on_Si": 0.24, "share_of_its_oxygens_on_Hf": 0.65}}, "Si_O_Si_bridges": 43, "oxygens_on_one_Si": 10, "O_O_bonds": 0}, "structure_from_the_learned_potentials": {"cell_angstrom": [10.5, 10.5, 29.0], "elements": "Si O O Si Si Si Si O O Si Si O Si O O O O O O Si O O Si O O O O Si O Si O Si O O O O O O Si O O O Si O Si O Si Si O Si O Si Si O O Si O O O O O O O Si O Si O O O O O O O O O Hf Hf Hf O O O Hf O Hf O Hf O Hf Hf Hf O O O Hf O O Hf Hf O O Hf Hf O O O Hf O O Hf O O Hf O O O O O Hf Hf O O Hf O O Hf O O Hf Hf O O O O O O O O O O O Hf O O O O O Ga O Ga O V V O O V O O O Ga O O O V Ga O O O O", "tags": "000110000011010101110110011001011111011101001111100011011110010010101010121212222212222122112112112121211122111211212122112212222111211211211122111111111111111111111111", "positions_angstrom": [[0.76, 0.581, 5.81], [4.452, 4.374, 7.976], [8.65, 3.185, 6.699], [3.207, 4.378, 12.158], [9.457, 3.339, 10.139], [4.683, 7.5, 6.509], [5.706, 1.906, 5.902], [0.191, 9.733, 6.516], [2.17, 0.05, 5.157], [8.631, 1.666, 6.11], [6.516, 7.239, 10.623], [4.937, 7.298, 10.263], [9.533, 9.768, 7.659], [8.198, 3.895, 15.195], [4.379, 6.017, 5.896], [9.987, 1.822, 9.918], [1.183, 1.844, 6.735], [8.968, 10.476, 11.503], [7.934, 3.354, 10.666], [7.167, 2.729, 11.951], [5.341, 3.475, 5.637], [5.706, 10.214, 9.372], [5.844, 5.351, 13.004], [3.704, 10.429, 7.412], [3.813, 7.754, 7.865], [4.643, 10.083, 11.907], [10.427, 3.949, 11.251], [9.352, 4.511, 7.302], [2.787, 3.875, 5.999], [0.273, 4.497, 12.692], [4.206, 8.718, 5.519], [9.071, 2.775, 14.374], [2.492, 9.082, 12.851], [3.096, 7.198, 15.997], [8.262, 2.281, 13.062], [6.29, 1.514, 11.388], [7.197, 1.58, 5.359], [7.214, 8.602, 11.169], [3.218, 4.371, 9.11], [6.674, 6.257, 11.923], [8.646, 0.603, 7.352], [4.084, 1.348, 9.796], [1.56, 3.396, 6.946], [2.054, 3.38, 8.491], [3.562, 7.37, 9.416], [1.774, 5.055, 12.542], [1.801, 9.016, 11.419], [10.148, 0.301, 10.44], [2.622, 8.473, 10.142], [7.62, 7.162, 7.658], [9.89, 1.242, 5.116], [4.726, 0.668, 8.442], [5.188, 0.518, 10.758], [1.077, 10.436, 11.123], [8.622, 8.436, 7.655], [8.018, 9.438, 12.304], [7.241, 6.82, 9.22], [2.753, 1.775, 15.596], [4.265, 5.491, 12.625], [9.582, 4.357, 8.898], [0.354, 4.46, 6.667], [0.616, 7.852, 11.68], [4.675, 0.869, 5.182], [4.265, 4.461, 6.351], [10.119, 9.847, 9.145], [3.661, 10.243, 5.787], [2.791, 5.934, 9.334], [8.454, 5.859, 7.074], [5.126, 5.491, 17.252], [5.608, 1.663, 7.519], [6.231, 3.82, 12.654], [6.298, 7.531, 6.771], [7.373, 5.768, 19.912], [6.563, 1.555, 23.881], [5.412, 10.223, 17.869], [5.124, 1.554, 22.356], [8.59, 1.159, 17.105], [10.38, 5.05, 22.351], [6.237, 10.303, 22.069], [9.007, 5.048, 23.82], [3.711, 6.81, 21.876], [10.375, 1.554, 22.353], [3.834, 7.245, 18.844], [5.122, 8.556, 22.361], [3.709, 10.307, 21.873], [7.71, 10.303, 23.454], [8.969, 3.294, 21.868], [9.029, 6.979, 19.652], [7.713, 6.802, 23.454], [7.713, 3.299, 23.452], [9.429, 1.579, 15.386], [5.122, 1.414, 20.244], [3.751, 8.559, 23.833], [6.22, 3.881, 16.828], [2.44, 3.981, 19.534], [8.963, 6.804, 21.869], [9.824, 10.45, 19.739], [2.77, 8.81, 14.753], [1.311, 8.554, 23.881], [4.736, 5.158, 20.155], [2.46, 6.804, 23.458], [4.364, 3.177, 19.574], [6.246, 3.302, 22.06], [0.015, 1.606, 20.319], [9.232, 2.901, 18.279], [8.13, 3.898, 19.647], [0.996, 3.302, 22.06], [6.568, 5.05, 23.881], [4.715, 1.036, 16.591], [10.494, 3.416, 13.854], [9.977, 5.045, 19.946], [2.462, 3.302, 23.455], [8.001, 0.473, 19.141], [5.455, 8.496, 20.28], [0.989, 6.804, 22.068], [7.835, 4.981, 17.554], [0.987, 10.305, 22.067], [5.806, 6.865, 18.854], [2.458, 10.305, 23.457], [9.003, 8.554, 23.824], [0.907, 7.579, 14.457], [2.88, 6.061, 19.915], [3.753, 1.554, 23.83], [3.718, 3.3, 21.872], [0.66, 3.991, 18.418], [6.238, 6.805, 22.07], [1.316, 5.051, 23.881], [10.374, 8.555, 22.353], [5.129, 5.051, 22.357], [1.581, 5.932, 18.33], [4.356, 2.761, 17.662], [10.253, 8.512, 20.25], [8.959, 10.305, 21.867], [2.742, 4.553, 15.526], [6.257, 7.661, 16.922], [6.563, 8.553, 23.884], [7.529, 8.192, 18.922], [1.494, 10.097, 15.666], [1.31, 1.557, 23.882], [0.215, 4.973, 16.541], [6.138, 10.228, 19.615], [4.317, 10.337, 14.993], [3.756, 5.053, 23.826], [9.003, 1.549, 23.826], [5.047, 2.95, 15.244], [3.486, 3.9, 10.639], [5.047, 6.798, 15.687], [7.056, 10.029, 13.433], [5.309, 9.62, 13.548], [8.451, 7.02, 15.539], [8.09, 8.024, 16.902], [1.523, 0.754, 16.968], [4.692, 8.001, 14.228], [9.03, 8.489, 13.207], [3.382, 3.145, 14.875], [1.212, 2.44, 17.385], [6.74, 1.761, 16.709], [8.284, 9.646, 16.558], [1.858, 5.949, 16.478], [9.524, 7.355, 17.754], [3.246, 3.051, 13.119], [2.886, 0.367, 17.788], [10.356, 7.424, 13.166], [8.964, 5.318, 16.125], [9.808, 5.771, 13.074], [10.474, 0.198, 17.85], [5.988, 5.581, 14.612], [6.37, 3.414, 18.934]]}, "structure_after_r2SCAN": {"cell_angstrom": [10.5, 10.5, 29.0], "elements": "Si O O Si Si Si Si O O Si Si O Si O O O O O O Si O O Si O O O O Si O Si O Si O O O O O O Si O O O Si O Si O Si Si O Si O Si Si O O Si O O O O O O O Si O Si O O O O O O O O O Hf Hf Hf O O O Hf O Hf O Hf O Hf Hf Hf O O O Hf O O Hf Hf O O Hf Hf O O O Hf O O Hf O O Hf O O O O O Hf Hf O O Hf O O Hf O O Hf Hf O O O O O O O O O O O Hf O O O O O Ga O Ga O V V O O V O O O Ga O O O V Ga O O O O", "tags": "000110000011010101110110011001011111011101001111100011011110010010101010121212222212222122112112112121211122111211212122112212222111211211211122111111111111111111111111", "positions_angstrom": [[0.76, 0.581, 5.81], [4.452, 4.374, 7.976], [8.65, 3.185, 6.699], [3.277, 4.337, 12.111], [9.514, 3.301, 10.101], [4.683, 7.5, 6.509], [5.706, 1.906, 5.902], [0.191, 9.733, 6.516], [2.17, 0.05, 5.157], [8.631, 1.666, 6.11], [6.526, 7.203, 10.61], [4.942, 7.267, 10.269], [9.533, 9.768, 7.659], [8.317, 3.808, 15.078], [4.379, 6.017, 5.896], [10.039, 1.79, 9.849], [1.183, 1.844, 6.735], [9.012, 10.438, 11.425], [7.995, 3.311, 10.622], [7.248, 2.65, 11.89], [5.341, 3.475, 5.637], [5.733, 10.189, 9.314], [5.936, 5.255, 12.951], [3.704, 10.429, 7.412], [3.813, 7.754, 7.865], [4.721, 10.016, 11.857], [10.525, 3.891, 11.183], [9.352, 4.511, 7.302], [2.787, 3.875, 5.999], [0.367, 4.467, 12.608], [4.206, 8.718, 5.519], [9.204, 2.699, 14.258], [2.582, 9.025, 12.783], [3.225, 7.116, 15.878], [8.376, 2.204, 12.964], [6.379, 1.436, 11.326], [7.197, 1.58, 5.359], [7.235, 8.553, 11.172], [3.221, 4.377, 9.091], [6.725, 6.176, 11.863], [8.646, 0.603, 7.352], [4.111, 1.314, 9.816], [1.56, 3.396, 6.946], [2.054, 3.38, 8.491], [3.575, 7.355, 9.406], [1.857, 5.051, 12.463], [1.842, 9.005, 11.38], [10.209, 0.282, 10.397], [2.648, 8.486, 10.093], [7.62, 7.162, 7.658], [9.89, 1.242, 5.116], [4.726, 0.668, 8.442], [5.248, 0.466, 10.718], [1.124, 10.433, 11.112], [8.622, 8.436, 7.655], [8.087, 9.412, 12.256], [7.24, 6.8, 9.206], [2.864, 1.668, 15.458], [4.347, 5.404, 12.64], [9.582, 4.357, 8.898], [0.354, 4.46, 6.667], [0.667, 7.833, 11.65], [4.675, 0.869, 5.182], [4.265, 4.461, 6.351], [10.182, 9.813, 9.116], [3.661, 10.243, 5.787], [2.78, 5.932, 9.333], [8.454, 5.859, 7.074], [5.253, 5.394, 17.116], [5.608, 1.663, 7.519], [6.306, 3.728, 12.596], [6.298, 7.531, 6.771], [7.547, 5.662, 19.766], [6.734, 1.458, 23.676], [5.582, 10.125, 17.679], [5.296, 1.457, 22.151], [8.715, 1.08, 16.945], [10.551, 4.953, 22.146], [6.408, 10.206, 21.864], [9.178, 4.951, 23.615], [3.882, 6.713, 21.671], [10.546, 1.457, 22.148], [4.005, 7.16, 18.663], [5.293, 8.458, 22.156], [3.88, 10.21, 21.668], [7.881, 10.206, 23.248], [9.14, 3.197, 21.663], [9.211, 6.872, 19.446], [7.884, 6.705, 23.249], [7.884, 3.202, 23.246], [9.586, 1.494, 15.244], [5.287, 1.329, 20.044], [3.922, 8.462, 23.628], [6.38, 3.823, 16.606], [2.608, 3.92, 19.317], [9.134, 6.707, 21.664], [9.97, 10.343, 19.555], [2.902, 8.735, 14.663], [1.482, 8.458, 23.676], [4.91, 5.077, 19.97], [2.631, 6.707, 23.253], [4.533, 3.1, 19.372], [6.417, 3.205, 21.855], [0.179, 1.497, 20.116], [9.367, 2.818, 18.085], [8.271, 3.796, 19.472], [1.167, 3.205, 21.856], [6.739, 4.953, 23.676], [4.854, 0.958, 16.444], [10.614, 3.373, 13.76], [10.132, 4.93, 19.755], [2.633, 3.205, 23.25], [8.144, 0.395, 18.976], [5.625, 8.395, 20.083], [1.16, 6.707, 21.862], [7.968, 4.945, 17.394], [1.158, 10.208, 21.862], [5.983, 6.743, 18.704], [2.629, 10.208, 23.252], [9.174, 8.457, 23.619], [0.999, 7.514, 14.389], [3.043, 5.991, 19.722], [3.924, 1.458, 23.625], [3.889, 3.204, 21.667], [0.804, 3.914, 18.237], [6.409, 6.708, 21.865], [1.487, 4.954, 23.676], [10.545, 8.458, 22.148], [5.3, 4.954, 22.152], [1.69, 5.891, 18.18], [4.489, 2.681, 17.471], [10.417, 8.408, 20.054], [9.13, 10.208, 21.662], [2.852, 4.463, 15.441], [6.416, 7.557, 16.779], [6.734, 8.456, 23.679], [7.708, 8.089, 18.754], [1.606, 10.011, 15.534], [1.481, 1.46, 23.677], [0.337, 4.901, 16.382], [6.285, 10.136, 19.426], [4.416, 10.243, 14.882], [3.928, 4.956, 23.621], [9.174, 1.452, 23.621], [5.149, 2.861, 15.062], [3.577, 3.9, 10.591], [5.161, 6.711, 15.588], [7.147, 10.034, 13.384], [5.426, 9.528, 13.462], [8.6, 6.946, 15.349], [8.231, 7.939, 16.732], [1.663, 0.67, 16.823], [4.842, 7.899, 14.12], [9.104, 8.467, 13.15], [3.473, 3.058, 14.761], [1.344, 2.351, 17.221], [6.875, 1.71, 16.537], [8.402, 9.566, 16.397], [1.96, 5.894, 16.333], [9.692, 7.287, 17.554], [3.27, 2.977, 13.014], [3.03, 0.289, 17.648], [10.416, 7.38, 13.128], [9.093, 5.263, 15.964], [9.881, 5.724, 12.989], [10.596, 0.117, 17.67], [6.126, 5.465, 14.558], [6.522, 3.341, 18.733]]}, "run_times": ["melt and quench of 2 cells with the learned potential PET-MAD, 64 runs (168 atoms): 2,579 to 6,578 s each on 4 vCPUs (AMD EPYC, Intel Xeon).", "r²SCAN relaxation, 128 runs (168 atoms): 126 to 1,663 s each on 16 vCPUs (AMD EPYC, Intel Xeon).", "HSE06 single point, 4 runs (168 atoms): 616 to 1,709 s each on 16 vCPUs (AMD EPYC, Intel Xeon)."]}